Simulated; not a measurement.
{"formula": "La3Rh9B2As", "space_group": "P-3m1", "property": "plasma frequency and Fermi velocity", "method": {"name": "r²SCAN", "program": "The DFT code and BoltzTraP2 26.3.1", "known_error": "In our tests on 28 metals, its plasma frequencies missed the measured ones by 13% in the median and were mostly too high, most of all in the magnets Fe and FeSn, at 1.7 and 2.6 times the measured."}, "notes": ["BoltzTraP2 interpolated the bands from 4446 irreducible k-points. The sums over the Fermi surface are at 300 K, without spin–orbit coupling. The plasma frequency is Drude's, unscreened. All electrons are taken to have one mean free path λ, which isn't calculated. Correlations that make electrons heavier are left out."], "structure": {"cell": {"a": 6.177, "c": 7.559}, "sites": [["La", "1a", 0, 0, 0], ["La", "2d", "1/3", "2/3", 0.3313], ["Rh", "3e", 0.5, 0, 0], ["Rh", "6i", 0.1788, 0.8212, 0.6831], ["B", "2d", "1/3", "2/3", 0.8558], ["As", "1b", 0, 0, 0.5]], "relaxed_in": "r²SCAN", "starting_structure": "a calculated one from the Alexandria database"}, "values": {"plasma_frequency_eV": 2.61, "rms_fermi_velocity_1e5_m_per_s": 3.01, "resistivity_times_mean_free_path_1e-16_ohm_m2": 29.3, "lowest_plasma_frequency_eV": 2.41, "highest_plasma_frequency_eV": 2.71, "resistivity_times_mean_free_path_along_best_axis_1e-16_ohm_m2": 28.7, "resistivity_times_mean_free_path_along_worst_axis_1e-16_ohm_m2": 30.5}, "ground_state": {"method": "r²SCAN", "program": "dft", "energy_above_hull_meV_per_atom": 43, "magnetic_order": "none"}, "notes_on_the_results": {"notes": ["The plasma frequency is 2.71 eV in the ab plane and 2.41 along c, with a root mean square of 2.61. On their own k-mesh, these sums have 0.48 states per eV and atom at the Fermi level.", "The resistivity times λ is 28.7 × 10⁻¹⁶ Ω m² in the ab plane and 30.5 along c, with a harmonic mean of 29.3."]}, "run_times": {"this_property": ["r²SCAN single point with band energies, 16 runs (15 atoms, 243 k-points): from 7 s (bands at 38 k-points) to 81 s (bands at 889 k-points) on 16 vCPUs, summing to 8.4 min.", "BoltzTraP2, band interpolation and Boltzmann transport, 5 runs (15 atoms, 9 bands): from 6 s (38 irreducible k-points) to 32 s (1,661 irreducible k-points) on 4 vCPUs (AMD EPYC), summing to 59 s.", "BoltzTraP2, band interpolation and Boltzmann transport (15 atoms, 9 bands, 4,446 irreducible k-points): 81 s on 32 vCPUs (AMD EPYC).", "Together these used 3.0 vCPU-hours."]}}